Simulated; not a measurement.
{"material": "amorphous Ga₀.₈Ba₀.₂O₁.₄ on InAs", "family": "amorphous insulators on silicon, germanium and other cubic channels", "design": {"channel": "InAs", "host": "Ga", "guest": "Ba", "share": 0.2, "nitrogen": 0}, "what": "one cell of amorphous Ga₀.₈Ba₀.₂O₁.₄", "formula": "Ba10Ga40O70", "method": "Quenched from the melt with the learned potential PET-MAD, which also gave the vibrations, and relaxed with its cell in r²SCAN (our DFT code). The gap with vibrations is from one snapshot, so its difference from the gap at rest is noisy. A gap is at Γ. It passes over one filled level for every 20 anions, and up to as many empty ones that are spread over fewer than ten atoms. The optical permittivity is from r²SCAN in VASP.", "check_against_measurements": {"summary": "This method failed its check, against internal photoemission from one group on 12 channels and photoemission from seven groups on silicon. Between channels, a change in the insulator's conduction edge over the channel's valence edge was 0.68 eV off (root mean square), where 0.5 was allowed and predicting no change gives 0.70. A change of insulator was 0.69 eV off for electrons, against 0.64, and 0.87 for holes, against 0.92. Without silica, both were about twice as far off as predicting no change. Against internal photoemission, the conduction edges of insulators other than silica lay 0.5 eV too low on silicon, on average, and 0.5 eV too high on germanium. Barriers for holes were 0.7 eV too high on average, and Al₂O₃'s and HfO₂'s on silicon 0.9 to 2.3 eV too high. Nine of the alloy channels weren't compared, SiGe among them. The channel's gap, which the barrier for electrons subtracts, is unchecked, as are the density, the permittivity and the bonds.", "properties": {}}, "caveats": ["By our own rule, a cell is partly crystallised if its cations' strongest Bragg peak is over half a perfect crystal's. Glassy ones have 0.15 to 0.4 of it, and some lie between.", "The hybrid's gaps of these glasses can miss those of real films by about 2 eV either way. Silica's is 9.9 eV against a measured 8.9 (Afanas'ev and Stesmans, 2000)."], "quench_ps": 14.1, "partly_crystallised": false, "density_g_cm3": 4.777, "optical_permittivity_zz": 3.156, "gap_ev": {"r2scan": 3.025, "hse06": 4.117, "dielectric_dependent_pbe0": 5.493, "dielectric_dependent_pbe0_with_vibrations": 5.32}, "cations": {"Ba": {"anions_around": 6.2, "median_bond_angstrom": 2.751}, "Ga": {"anions_around": 4.225, "median_bond_angstrom": 1.864}}, "largest_force_left_ev_angstrom": 0.07, "structure_from_learned_potential": {"lattice_angstrom": [[12.223, 0.0, 0.0], [0.0, 12.223, 0.0], [0.0, 0.0, 12.223]], "sites_fractional": [["O", 0.1342, 0.0408, 0.983], ["O", 0.2448, 0.3873, 0.2988], ["O", 0.8443, 0.3781, 0.1537], ["O", 0.989, 0.3434, 0.301], ["Ga", 0.362, 0.0209, 0.5261], ["O", 0.6122, 0.0504, 0.9945], ["Ga", 0.2401, 0.6458, 0.0549], ["O", 0.3074, 0.6678, 0.7126], ["Ba", 0.5236, 0.7714, 0.1593], ["O", 0.0288, 0.2759, 0.9501], ["O", 0.1752, 0.6325, 0.9219], ["O", 0.3585, 0.8009, 0.2999], ["Ga", 0.9483, 0.6497, 0.3937], ["O", 0.49, 0.374, 0.7028], ["Ga", 0.9896, 0.9941, 0.5159], ["O", 0.4582, 0.0679, 0.7785], ["Ga", 0.2449, 0.4084, 0.1513], ["Ba", 0.6082, 0.2046, 0.8513], ["Ga", 0.5437, 0.9636, 0.7083], ["Ba", 0.1808, 0.8099, 0.4233], ["Ga", 0.3604, 0.4029, 0.7659], ["Ga", 0.7089, 0.37, 0.0785], ["Ga", 0.1075, 0.1828, 0.0364], ["Ga", 0.5935, 0.6759, 0.491], ["O", 0.166, 0.174, 0.3562], ["Ga", 0.8601, 0.4249, 0.3031], ["Ga", 0.6661, 0.5684, 0.9119], ["O", 0.9627, 0.7148, 0.0664], ["Ba", 0.8289, 0.9784, 0.1844], ["O", 0.097, 0.6338, 0.6953], ["O", 0.2174, 0.0573, 0.7518], ["Ga", 0.2288, 0.978, 0.8793], ["O", 0.8664, 0.227, 0.7875], ["O", 0.8408, 0.9703, 0.5493], ["Ga", 0.1253, 0.3258, 0.3663], ["O", 0.2038, 0.0135, 0.5097], ["Ga", 0.3429, 0.1463, 0.7273], ["Ga", 0.3472, 0.2882, 0.9746], ["O", 0.2243, 0.2767, 0.0652], ["O", 0.6762, 0.9728, 0.7783], ["O", 0.4863, 0.8225, 0.7327], ["O", 0.7041, 0.4964, 0.7838], ["Ga", 0.4554, 0.5072, 0.0217], ["Ga", 0.0476, 0.7742, 0.1702], ["O", 0.3834, 0.4243, 0.914], ["O", 0.2288, 0.6136, 0.4842], ["O", 0.8662, 0.6862, 0.6884], ["O", 0.3255, 0.9479, 0.9896], ["O", 0.4706, 0.9864, 0.169], ["O", 0.0496, 0.8885, 0.6083], ["O", 0.2396, 0.4441, 0.6954], ["Ga", 0.8838, 0.2308, 0.9372], ["Ga", 0.1884, 0.9361, 0.0927], ["O", 0.8561, 0.5733, 0.2939], ["O", 0.3275, 0.1634, 0.5796], ["O", 0.4181, 0.0283, 0.3841], ["O", 0.166, 0.5284, 0.118], ["O", 0.1727, 0.8582, 0.8], ["O", 0.6017, 0.1709, 0.3874], ["Ga", 0.1665, 0.1639, 0.5098], ["Ga", 0.3669, 0.9434, 0.268], ["Ga", 0.9133, 0.2354, 0.188], ["Ga", 0.4628, 0.0247, 0.0223], ["O", 0.4493, 0.6886, 0.5147], ["Ga", 0.2186, 0.5697, 0.6207], ["O", 0.7757, 0.3445, 0.939], ["Ba", 0.8833, 0.8833, 0.7562], ["O", 0.6801, 0.775, 0.5695], ["O", 0.6416, 0.5668, 0.59], ["O", 0.8258, 0.1637, 0.2893], ["O", 0.1916, 0.7809, 0.109], ["O", 0.7912, 0.604, 0.9829], ["O", 0.3936, 0.3965, 0.1184], ["O", 0.6295, 0.2835, 0.1721], ["Ga", 0.533, 0.7468, 0.8535], ["O", 0.319, 0.8849, 0.6008], ["Ga", 0.6159, 0.4389, 0.667], ["Ga", 0.81, 0.3756, 0.7732], ["Ga", 0.6682, 0.9311, 0.9264], ["Ga", 0.1001, 0.0587, 0.278], ["O", 0.0512, 0.7074, 0.3035], ["O", 0.6088, 0.4732, 0.0285], ["O", 0.938, 0.4528, 0.7407], ["Ba", 0.0845, 0.2912, 0.7251], ["Ga", 0.8182, 0.7387, 0.038], ["O", 0.0102, 0.9804, 0.3692], ["Ba", 0.362, 0.5834, 0.3411], ["O", 0.0242, 0.1303, 0.5723], ["Ba", 0.4282, 0.216, 0.2373], ["O", 0.8007, 0.8737, 0.9686], ["O", 0.5451, 0.8484, 0.9612], ["O", 0.8366, 0.7611, 0.394], ["Ba", 0.8192, 0.2053, 0.5281], ["Ga", 0.3941, 0.7583, 0.6316], ["O", 0.3839, 0.6231, 0.0933], ["Ga", 0.1855, 0.7067, 0.798], ["O", 0.7405, 0.7631, 0.1674], ["O", 0.3074, 0.2603, 0.8178], ["Ga", 0.7209, 0.6635, 0.682], ["O", 0.7144, 0.3261, 0.6614], ["O", 0.515, 0.6093, 0.9075], ["Ga", 0.6982, 0.2455, 0.2993], ["O", 0.5193, 0.0035, 0.5647], ["Ga", 0.9614, 0.5773, 0.6537], ["O", 0.0469, 0.927, 0.1635], ["O", 0.0461, 0.1586, 0.172], ["O", 0.9682, 0.559, 0.5058], ["Ga", 0.5717, 0.0293, 0.4205], ["O", 0.6701, 0.929, 0.3745], ["Ga", 0.7617, 0.8661, 0.4766], ["Ba", 0.9887, 0.5142, 0.9891], ["O", 0.4356, 0.1764, 0.0116], ["O", 0.7542, 0.3596, 0.383], ["O", 0.8556, 0.1584, 0.062], ["Ga", 0.1823, 0.9386, 0.6551], ["O", 0.6762, 0.7149, 0.8147], ["O", 0.6129, 0.6545, 0.3446], ["O", 0.1351, 0.315, 0.5158], ["O", 0.2381, 0.0089, 0.2183], ["Ga", 0.7499, 0.6829, 0.2921]]}, "structure_after_r2scan": {"lattice_angstrom": [[12.295, -0.046, 0.138], [-0.046, 12.166, 0.255], [0.138, 0.255, 12.281]], "sites_fractional": [["O", 0.1386, 0.0447, 0.9854], ["O", 0.2442, 0.394, 0.298], ["O", 0.8459, 0.3798, 0.1513], ["O", 0.9875, 0.344, 0.3015], ["Ga", 0.3605, 0.0239, 0.5261], ["O", 0.6062, 0.0473, 0.9908], ["Ga", 0.2397, 0.6453, 0.0524], ["O", 0.3057, 0.6689, 0.714], ["Ba", 0.5197, 0.7684, 0.1594], ["O", 0.0299, 0.2776, 0.9504], ["O", 0.1719, 0.6333, 0.9231], ["O", 0.353, 0.7972, 0.3018], ["Ga", 0.9453, 0.6481, 0.393], ["O", 0.4953, 0.3696, 0.7098], ["Ga", 0.9894, 0.9949, 0.5181], ["O", 0.4574, 0.0708, 0.7792], ["Ga", 0.2475, 0.4077, 0.1496], ["Ba", 0.6079, 0.2074, 0.8515], ["Ga", 0.5417, 0.968, 0.7096], ["Ba", 0.1745, 0.8102, 0.4269], ["Ga", 0.3632, 0.403, 0.7654], ["Ga", 0.7117, 0.3711, 0.0761], ["Ga", 0.1079, 0.1838, 0.0375], ["Ga", 0.5916, 0.6765, 0.4924], ["O", 0.1664, 0.1802, 0.3557], ["Ga", 0.8595, 0.4253, 0.298], ["Ga", 0.6691, 0.5692, 0.9082], ["O", 0.9593, 0.71, 0.0701], ["Ba", 0.8375, 0.9744, 0.1922], ["O", 0.0974, 0.634, 0.6979], ["O", 0.2166, 0.0602, 0.751], ["Ga", 0.2282, 0.9787, 0.8802], ["O", 0.8696, 0.2252, 0.7928], ["O", 0.8403, 0.9689, 0.5463], ["Ga", 0.1234, 0.3312, 0.3651], ["O", 0.2037, 0.0182, 0.5106], ["Ga", 0.3442, 0.1491, 0.7252], ["Ga", 0.3444, 0.2867, 0.9717], ["O", 0.2242, 0.2766, 0.0667], ["O", 0.6731, 0.9756, 0.777], ["O", 0.4842, 0.8249, 0.7334], ["O", 0.708, 0.4974, 0.782], ["Ga", 0.4554, 0.5067, 0.0159], ["Ga", 0.0475, 0.7678, 0.1679], ["O", 0.3797, 0.4259, 0.9119], ["O", 0.2266, 0.6167, 0.4867], ["O", 0.8666, 0.686, 0.6821], ["O", 0.3253, 0.9496, 0.989], ["O", 0.4662, 0.9842, 0.167], ["O", 0.0493, 0.8895, 0.6132], ["O", 0.2457, 0.4417, 0.6911], ["Ga", 0.8858, 0.2303, 0.9405], ["Ga", 0.1866, 0.936, 0.0967], ["O", 0.8532, 0.5744, 0.2969], ["O", 0.3292, 0.1661, 0.5779], ["O", 0.4178, 0.0233, 0.3836], ["O", 0.1644, 0.5245, 0.1147], ["O", 0.174, 0.86, 0.8027], ["O", 0.5968, 0.1704, 0.3866], ["Ga", 0.166, 0.1672, 0.5097], ["Ga", 0.3647, 0.9415, 0.2706], ["Ga", 0.9136, 0.2353, 0.1897], ["Ga", 0.4579, 0.0264, 0.0209], ["O", 0.4491, 0.6889, 0.5208], ["Ga", 0.2208, 0.5734, 0.6247], ["O", 0.7797, 0.3453, 0.9388], ["Ba", 0.8739, 0.8789, 0.7542], ["O", 0.6794, 0.7737, 0.567], ["O", 0.6442, 0.5647, 0.5881], ["O", 0.8261, 0.1617, 0.2939], ["O", 0.1914, 0.7788, 0.106], ["O", 0.7906, 0.6069, 0.98], ["O", 0.3951, 0.3958, 0.117], ["O", 0.6335, 0.2808, 0.1718], ["Ga", 0.5368, 0.7458, 0.8503], ["O", 0.3159, 0.8862, 0.6018], ["Ga", 0.6206, 0.4369, 0.6703], ["Ga", 0.8138, 0.375, 0.7753], ["Ga", 0.6666, 0.9304, 0.9265], ["Ga", 0.1047, 0.065, 0.2835], ["O", 0.0533, 0.7039, 0.3045], ["O", 0.6093, 0.4706, 0.0249], ["O", 0.9418, 0.452, 0.7428], ["Ba", 0.0863, 0.2893, 0.7263], ["Ga", 0.8174, 0.7385, 0.0391], ["O", 0.0137, 0.981, 0.3721], ["Ba", 0.3582, 0.5796, 0.3475], ["O", 0.0223, 0.1304, 0.5721], ["Ba", 0.4339, 0.2135, 0.2318], ["O", 0.7992, 0.8752, 0.9667], ["O", 0.5487, 0.8389, 0.9602], ["O", 0.8364, 0.7632, 0.3897], ["Ba", 0.8248, 0.2104, 0.5282], ["Ga", 0.3953, 0.7627, 0.6331], ["O", 0.3837, 0.6232, 0.0851], ["Ga", 0.1838, 0.7084, 0.7975], ["O", 0.7372, 0.7626, 0.1663], ["O", 0.3079, 0.2585, 0.8181], ["Ga", 0.7224, 0.6598, 0.6779], ["O", 0.7199, 0.3255, 0.6663], ["O", 0.517, 0.6041, 0.8984], ["Ga", 0.6988, 0.2428, 0.3002], ["O", 0.5163, 0.0048, 0.5652], ["Ga", 0.9637, 0.5789, 0.6538], ["O", 0.0447, 0.9204, 0.162], ["O", 0.0454, 0.1579, 0.1743], ["O", 0.9668, 0.5582, 0.508], ["Ga", 0.5703, 0.0269, 0.4214], ["O", 0.6705, 0.9304, 0.3747], ["Ga", 0.7634, 0.8667, 0.4743], ["Ba", 0.99, 0.5138, 0.9863], ["O", 0.4363, 0.1787, 0.0105], ["O", 0.7517, 0.3581, 0.3791], ["O", 0.8574, 0.1585, 0.0682], ["Ga", 0.1806, 0.9415, 0.6575], ["O", 0.679, 0.7157, 0.8077], ["O", 0.6107, 0.6552, 0.3474], ["O", 0.1351, 0.3173, 0.5141], ["O", 0.2352, 0.0064, 0.2213], ["Ga", 0.748, 0.6844, 0.2941]]}, "run_times": ["r²SCAN and HSE06 on the channel's crystal in our DFT code (8 atoms): 52 s on 16 vCPUs (AMD EPYC).", "melt, quench and vibrations of the glass with PET-MAD, 6 runs (120 atoms): 3,152 to 3,788 s each on 4 vCPUs (AMD EPYC).", "r²SCAN relaxation of the glass in our DFT code, 6 runs (120 atoms): 149 to 359 s each on 16 vCPUs (AMD EPYC, Intel Xeon).", "levels of the glass in our DFT code, once with HSE06 and twice with dielectric-dependent PBE0, 6 runs (120 atoms): 638 to 906 s each on 16 vCPUs (AMD EPYC, Intel Xeon).", "melt and quench of the insulator on the channel with PET-MAD, 10 runs (268 atoms): 581 to 1,419 s each on 16 vCPUs (AMD EPYC, Intel Xeon).", "r²SCAN relaxation of the stack in our DFT code, 10 runs (268 atoms): 473 to 859 s each on 16 vCPUs (Intel Xeon)."]}